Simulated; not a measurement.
{"step": "TiBr4* → TiBr3* + Br*", "covered_by": "CH3*, 12 in the cell, or 8.8 a nm²", "face": "γ-TiAl(110)", "about": "Part of a network of reactions for the thermal atomic layer deposition of TiAl on itself. The slab was cut from the crystal at rev-vdW-DF2's lattice (a = 2.808, c = 4.064 Å), and is 8.4 Å thick, with its lowest 57% of atoms held and Al outermost. Its indices are those of the usual four-atom cell, whose a is √2 times that one. In rev-vdW-DF2 it had the lowest surface energy, by only 1 to 3%, of 8 endings of 5 low-index faces that aren't polar, each in its smallest cell, at chemical potentials midway between those of the film's equilibria with its two neighbouring solids. In rev-vdW-DF2's tests of this slab with Cl, CO and an adatom, a finer k-mesh than the energies' moved an energy of adsorption by up to 0.02 eV (1.3%), a wider cell (where the site was the same) by 0.02 eV (1.4%), and more held layers by 0.09 eV (6.0%), where the percentages are of those energies' mean size. The film is taken to be this form of the crystal, though it may grow in another, or be amorphous. The clean slab has no moment in rev-vdW-DF2, but r²SCAN+rVV10 has a magnetic state that is 5 meV an atom lower, which isn't used.", "method": "Plane-wave PAW DFT in our DFT code. rev-vdW-DF2 made the structures and vibrations, from starts that learned potentials proposed, and r²SCAN+rVV10, optB88-vdW and RPBE are single points on those structures. optB88-vdW is close kin to rev-vdW-DF2, so their agreement shows little. RPBE has no dispersion, so it binds large fragments too weakly, to the slab and to each other. A star marks what is adsorbed. Energies are electronic, with no zero-point energy unless they say so. PET-MAD ran with D3 dispersion. The slab is Al48Ti36, with its lowest 48 atoms held, in a cell of 1.37 nm² by 27.5 Å, with a dipole correction. Its k-mesh is 2×2 shifted for structures and 3×3 for energies, which are extrapolated from a Gaussian smearing of 0.2 eV. Each energy had a search for lower electronic states. rev-vdW-DF2's also tested for a magnet, and the other methods have spin only where it found one. In a bond or a structure the slab's atoms are marked (s) and the layer's (l), and z is from the slab's highest atom under the layer alone. Atoms count as bonded within 1.22 times the sum of their covalent radii plus 0.1 Å, and hollows of different stacking aren't told apart. Wavenumbers are with the slab held still, so by the reduced mass the stretch of a bond to one of its atoms is too low, by up to about half where that atom is much the lighter. The layer is held still too, so the stretch of a heavy atom's bond to one of its light atoms can be several times too low. The layer's copies are spectators, and whatever the equation names is added to them. Every structure has that same count, which stay whole on the slab but are arranged anew, and its energy is taken against the layer alone, as its own search arranged it, which needn't be the lowest way. What is added can squeeze the spectators into the rest of a small cell, which can cost more than on a wide face at this coverage. Only a metal atom that is added, bare or in a complex, may bond to spectators, and not if one of its ligands is their like. Any other bond to one counts as another species, and so as another step. Whether such a layer would form, or last at a process's temperature, isn't tested here. Each reactant and product is at its lowest found, in a cell of its own with the whole layer. But TiBr4* was sought by landing the free molecule, so a lower form may lie behind a barrier. A path may pass through such a form, and the values still count from the given one.", "the_layer_alone_in_rev-vdW-DF2": {"copies_by_their_bonds": {"C to 1 Al": 10, "C to 1 Al and 2 Ti; H to 1 Ti (×2)": 2}, "it_rebuilds_the_face": "It moves atoms of the slab by up to about 1.5 Å."}, "search": "The learned potential PET-MAD began 18 scans and 40 guesses with the bonds half made, tried tops in 64 further arrangements of the spectators, and refined the lowest. DFT tried 1 of its lowest paths, and a lower one may exist. Moves between sites, of the spectators too, are taken to be faster than the step.", "known_errors": ["Against 15 barriers of small molecules on Ru, Rh, Ir and NiAl, derived from measurements (three are those of functionals that match molecular beams, one of them RPBE), the mean absolute error was 0.41 eV (46% of the mean size) in rev-vdW-DF2, 0.50 (55%) in r²SCAN+rVV10, 0.35 (39%) in optB88-vdW and 0.16 (18%) in RPBE. On average rev-vdW-DF2 put the 7 from the gas 0.56 eV (77%) too low, the 5 splittings on the surface 0.29 eV (31%) too low and the 3 recombinations 0.28 eV (22%) too high. In rev-vdW-DF2, 29 differences between them of over 0.2 eV (0.87 on average) were 58% off, and 86% had the right sign. So rev-vdW-DF2 missed our pass mark (0.2 eV and 25%, with differences under 50% off and 85% right in sign). RPBE met it. Trends between faces are barely tested. No measured case had a halogen, a precursor or a large ligand, or was on Mo or a silicide.", "In all 26 whole reactions that were checked against tabulated enthalpies (of metal halides, carbonyls and RuO₄), all four methods put the way from the gaseous precursor to the film too far uphill, by a mean 1.6 to 1.9 eV a molecule (47% to 57% of the mean size). Their spread doesn't show this error, and how it's shared among the steps is unknown.", "That check is of clean faces. Among spectators only two values were checked, water's binding among O on Ru and CO's barrier to burning among O on Rh (with 0.44 of a layer, against the measured 0.5), and the mean absolute error was 0.18 eV (20% of the mean size) in rev-vdW-DF2, 0.33 (37%) in r²SCAN+rVV10, 0.18 (21%) in optB88-vdW and 0.27 (30%) in RPBE. These are too few for a pass.", "A lower arrangement may exist. A fragment that is no step's reactant has seldom had such a start.", "Of 161 random states and tops on covered faces, a search twice as long from another seed found one lower by over 0.1 eV for 29 (18%), by 1.12 eV at most, and only a higher one for 25. It found one for 1 of the 2 that had none.", "In 14 random cases with no spin in the narrower cells, VASP's r²SCAN+rVV10 gave the saddles' heights over their two ends within 0.008 eV of this program's on average (1.0% of their mean size), and 0.04 eV at worst."], "outcome": "On the lowest proposed path DFT couldn't converge this step's saddle, so the barrier is only an estimate, which may be too high or too low. The top is no stationary point: DFT relaxed it with its reacting coordinates held where PET-MAD's path was highest, and with springs on any other bond within the adsorbate that was about to part. Its distances from the slab were held too, as a first relaxation slid away from that point or was otherwise unsound. ", "top_above_the_reactants_eV": {"clean": {"rev-vdW-DF2": 0.38, "r²SCAN+rVV10": 0.44, "optB88-vdW": 0.37, "RPBE": 0.29}}, "top_above_the_free_molecule_eV": {"clean": {"rev-vdW-DF2": -2.01, "r²SCAN+rVV10": -2.12, "optB88-vdW": -2.05, "RPBE": -0.89}}, "in_rev-vdW-DF2": {"apart": {"TiBr4*": "no bond to the slab"}, "at_the_top": {"bonds_to_the_slab_Å": {"Br5–Al(s)": [2.54]}, "own_bonds_Å": {"Ti1–Br2": 2.36, "Ti1–Br4": 2.36}, "bader_charge_e": -0.38, "bader_charges_e": {"Ti1": 1.75, "Br2": -0.47, "Br3": -0.47, "Br4": -0.48, "Br5": -0.72}, "work_function_eV": {"the_layer_alone": 4.75, "with_it": 4.91}, "wavenumbers_cm-1": "4 23 30 33 48 58 62 83 89 99 132 171 296 338 391", "to_the_nearest_spectators_Å": ["Ti1–C(l) 2.11", "Br5–H(l) 2.50", "Br5–H(l) 2.74"], "structure_Å": "Ti1 0.00 0.00 3.67; Br2 0.63 -2.10 4.55; Br3 -2.24 0.26 4.34; Br4 1.75 1.44 4.34; Br5 -0.72 2.64 1.95; Al(s) -0.45 2.25 -0.55; C(l) 0.10 -0.70 1.68; H(l) 1.44 2.12 0.78; H(l) -3.43 2.84 1.67"}}, "notes": ["TiBr4* is bound differently on the clean face (Ti to 4 Al and 1 Ti; Br to 1 Al (×4)), so the two faces' values are of unlike states.", "The two faces' tops are bound in unlike ways, so their difference includes a change of path.", "In RPBE the reactant lies above the free molecule at this structure, so barriers and rates from that state mean little there."], "doubts": ["Some of these results are doubtful; see the notes after them."], "notes_on_the_results": {"doubts": ["TiBr4*, with the layer, moves an atom of the slab by about 1.54 Å, so it doesn't simply lie on the face as that was cut.", "TiBr4* has a moment, but r²SCAN+rVV10 would make the whole slab a magnet. So that method ran without spin, and its energy includes rev-vdW-DF2's change with spin, of -0.01 eV.", "The top, with the layer, moves an atom of the slab by about 1.58 Å, so it doesn't simply lie on the face as that was cut.", "The layer itself may not last. In rev-vdW-DF2 a structure of it in which one of the slab's atoms left its site lay 0.18 eV lower, and was set aside."]}, "run_times": ["a search for a fragment's layers with the learned potential PET-MAD (172 atoms): 9,040 s on 16 vCPUs (AMD EPYC).", "anneals by molecular dynamics, and relaxations with a learned potential, and not DFT (132 atoms): 129 s on one shared H100.", "relaxations with a learned potential, and not DFT (132 atoms): 3 s on one shared H100.", "rev-vdW-DF2 relaxation of a slab in our DFT code, 5 runs (132 atoms): 113 to 417 s each on 16 vCPUs (AMD EPYC, Intel Xeon).", "rev-vdW-DF2 single point on a slab in our DFT code, with a search for lower electronic states, 4 runs (132 to 137 atoms): 31 to 614 s each on 16 vCPUs (AMD EPYC).", "a search for a fragment's poses with the learned potential PET-MAD (89 atoms): 1,091 s on 16 vCPUs (AMD EPYC).", "a search for a step's saddles with the learned potential PET-MAD, 2 runs (89 to 137 atoms): 415 to 3,187 s each on 16 vCPUs (AMD EPYC).", "a search for a fragment's poses among spectators with the learned potential PET-MAD (137 atoms): 2,742 s on 16 vCPUs (AMD EPYC).", "rev-vdW-DF2 search for a saddle and its ends in our DFT code, with the learned potential PET-MAD choosing the steps (137 atoms): 2,294 s on 16 vCPUs (Intel Xeon).", "r²SCAN+rVV10 single point on a slab in our DFT code, with a search for lower electronic states, 2 runs (132 to 137 atoms): 607 to 797 s each on 16 vCPUs (AMD EPYC, Intel Xeon).", "optB88-vdW single point on a slab in our DFT code, with a search for lower electronic states, 2 runs (132 to 137 atoms): 51 to 228 s each on 16 vCPUs (AMD EPYC, Intel Xeon).", "RPBE single point on a slab in our DFT code, with a search for lower electronic states, 2 runs (132 to 137 atoms): 41 to 167 s each on 16 vCPUs (AMD EPYC, Intel Xeon).", "rev-vdW-DF2 relaxation of a held top in our DFT code, with the learned potential PET-MAD choosing the steps (137 atoms): 116 s on 16 vCPUs (AMD EPYC).", "rev-vdW-DF2 force constants of an adsorbate by finite differences in our DFT code (137 atoms): 614 s on 16 vCPUs (Intel Xeon)."]}